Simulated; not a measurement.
{"series": "A molecule breaks one of a surface atom's bonds (the etchant: HCOOH; the proton's relay: none; the atom's end groups: (OH)₃; the atom's bonds to the solid: 1; the earlier steps: 2 × H₂O; the kind of bond: one to the solid)", "what_changes": "the surface and its site", "about": "These values are gathered from the members' own records, and the series may have further members that aren't given here. A pair of members is compared in the methods that have both. The methods disagree on it if two put it in opposite orders, each by more than any stated margin, and it's otherwise too close to tell if one is within that margin. Signs are counted likewise. A percentage is null where the mean size is within the margin. Agreement between methods doesn't show that they're right.", "quantities": [{"quantity": "the barrier from the lowest earlier minimum on the surface to the saddle, in eV", "methods_and_checks": ["Plane-wave PAW DFT on slabs in VASP 6.6.1, with no zero-point terms. A learned potential proposed the structures, r²SCAN+rVV10 converged them, and any other method is a single point on those. Where 17 saddles from the same search were set against experiments, mostly for small molecules on silicon and metals, r²SCAN+rVV10's energy from the gas was off by 0.38 eV on average (70% of their mean size), and too low in 16. Against seven measured activation energies of eliminations from silanes, halodisilanes and germanes in the gas, r²SCAN+rVV10 with zero-point terms was off by 0.18 eV on average (8%), and missed our mark on the changes between like reactions (0.28 eV off, or about 100% of their mean size). On those molecules ωB97M-V (7%) and CCSD(T) (5%) met our marks. The highest step of one atom's removal didn't predict the measured activation energies of eight whole etches of Si and SiO₂, and missed our mark. Three of those, all by halogens or their atoms, had a stage for which no path to a stable product was found, and the other five were off by 0.8 eV on average (about 80%). These checks, and any counts of repeated searches, are from calculations in our DFT code, another code. The quickest 26 of 28 steps that were searched afresh in both codes had the same sort of outcome, though in one a search found only a part of the path. Their r²SCAN+rVV10 barriers and other energies differed by a mean 0.018 eV (under 2%), and by at most 0.05 eV but for two reaction energies (0.13 and 0.28 eV), whose searches probably found different products. The other 2 weren't compared. RPBE has no dispersion term, so can put a state that dispersion binds, as it does a large adsorbed molecule, far too high. The methods' agreement is therefore also counted without it. A value “on a cluster” is a hybrid's on the slab, corrected to the named method on a cluster that is cut from it, and so isn't independent of that hybrid's."], "members": [{"member": "amorphous SiO₂ with 4.1 OH per nm²; site 1; (*O)Si(OH)₃; bond to *O (a back bond)", "note": "Its own record lists a doubt. It counts from a form of the surface 0.12 eV below the prepared one.", "r²SCAN+rVV10": 1.64, "CCSD(T) on a cluster": 1.91, "HSE06-D3(BJ)": 1.82, "rev-vdW-DF2": 1.73, "RPBE": 2.33, "ωB97M-V on a cluster": 1.84}, {"member": "α-cristobalite SiO₂(101) with 4.9 single silanols per nm²; site 1; (*O)Si(OH)₃; bond to *O (a back bond)", "r²SCAN+rVV10": 1.73, "CCSD(T) on a cluster": 1.97, "HSE06-D3(BJ)": 1.96, "rev-vdW-DF2": 1.78, "RPBE": 2.38, "ωB97M-V on a cluster": 1.89}], "agreement": {"margin": 0.03, "all methods but CCSD(T) on a cluster and RPBE and ωB97M-V on a cluster": {"on_each_member's_sign": {"agree": 2, "disagree": 0}, "on_each_pair's_order": {"agree": 1, "disagree": 0}}, "all methods": {"on_each_member's_sign": {"agree": 2, "disagree": 0}, "on_each_pair's_order": {"agree": 1, "disagree": 0}}, "HSE06-D3(BJ) against r²SCAN+rVV10": {"on_each_member's_sign": {"agree": 2, "disagree": 0}, "on_each_pair's_order": {"agree": 1, "disagree": 0}, "mean_difference": 0.205, "mean_absolute_difference_as_percent_of_the_mean_size": 12.2, "mean_absolute_difference_in_changes_between_members_as_percent_of_their_mean_size": 55.6}, "rev-vdW-DF2 against r²SCAN+rVV10": {"on_each_member's_sign": {"agree": 2, "disagree": 0}, "on_each_pair's_order": {"agree": 1, "disagree": 0}, "mean_difference": 0.07, "mean_absolute_difference_as_percent_of_the_mean_size": 4.2, "mean_absolute_difference_in_changes_between_members_as_percent_of_their_mean_size": 44.4}, "CCSD(T) on a cluster against r²SCAN+rVV10": {"on_each_member's_sign": {"agree": 2, "disagree": 0}, "on_each_pair's_order": {"agree": 1, "disagree": 0}, "mean_difference": 0.255, "mean_absolute_difference_as_percent_of_the_mean_size": 15.1, "mean_absolute_difference_in_changes_between_members_as_percent_of_their_mean_size": 33.3}, "RPBE against r²SCAN+rVV10": {"on_each_member's_sign": {"agree": 2, "disagree": 0}, "on_each_pair's_order": {"agree": 1, "disagree": 0}, "mean_difference": 0.67, "mean_absolute_difference_as_percent_of_the_mean_size": 39.8, "mean_absolute_difference_in_changes_between_members_as_percent_of_their_mean_size": 44.4}, "ωB97M-V on a cluster against r²SCAN+rVV10": {"on_each_member's_sign": {"agree": 2, "disagree": 0}, "on_each_pair's_order": {"agree": 1, "disagree": 0}, "mean_difference": 0.18, "mean_absolute_difference_as_percent_of_the_mean_size": 10.7, "mean_absolute_difference_in_changes_between_members_as_percent_of_their_mean_size": 44.4}}}, {"quantity": "the largest rise on the whole way from the reactants to the products, any desorption included, in eV", "methods_and_checks": ["Plane-wave PAW DFT on slabs in VASP 6.6.1, with no zero-point terms. A learned potential proposed the structures, r²SCAN+rVV10 converged them, and any other method is a single point on those. Where 17 saddles from the same search were set against experiments, mostly for small molecules on silicon and metals, r²SCAN+rVV10's energy from the gas was off by 0.38 eV on average (70% of their mean size), and too low in 16. Against seven measured activation energies of eliminations from silanes, halodisilanes and germanes in the gas, r²SCAN+rVV10 with zero-point terms was off by 0.18 eV on average (8%), and missed our mark on the changes between like reactions (0.28 eV off, or about 100% of their mean size). On those molecules ωB97M-V (7%) and CCSD(T) (5%) met our marks. The highest step of one atom's removal didn't predict the measured activation energies of eight whole etches of Si and SiO₂, and missed our mark. Three of those, all by halogens or their atoms, had a stage for which no path to a stable product was found, and the other five were off by 0.8 eV on average (about 80%). These checks, and any counts of repeated searches, are from calculations in our DFT code, another code. The quickest 26 of 28 steps that were searched afresh in both codes had the same sort of outcome, though in one a search found only a part of the path. Their r²SCAN+rVV10 barriers and other energies differed by a mean 0.018 eV (under 2%), and by at most 0.05 eV but for two reaction energies (0.13 and 0.28 eV), whose searches probably found different products. The other 2 weren't compared. RPBE has no dispersion term, so can put a state that dispersion binds, as it does a large adsorbed molecule, far too high. The methods' agreement is therefore also counted without it. A value “on a cluster” is a hybrid's on the slab, corrected to the named method on a cluster that is cut from it, and so isn't independent of that hybrid's."], "members": [{"member": "amorphous SiO₂ with 4.1 OH per nm²; site 1; (*O)Si(OH)₃; bond to *O (a back bond)", "note": "Its own record lists a doubt. It counts from a form of the surface 0.12 eV below the prepared one.", "r²SCAN+rVV10": 1.75, "CCSD(T) on a cluster": 1.91, "HSE06-D3(BJ)": 1.82, "rev-vdW-DF2": 1.73, "RPBE": 2.33, "ωB97M-V on a cluster": 1.84}, {"member": "α-cristobalite SiO₂(101) with 4.9 single silanols per nm²; site 1; (*O)Si(OH)₃; bond to *O (a back bond)", "r²SCAN+rVV10": 1.77, "CCSD(T) on a cluster": 1.97, "HSE06-D3(BJ)": 1.96, "rev-vdW-DF2": 1.78, "RPBE": 2.38, "ωB97M-V on a cluster": 1.89}], "agreement": {"margin": 0.03, "all methods but CCSD(T) on a cluster and RPBE and ωB97M-V on a cluster": {"on_each_member's_sign": {"agree": 2, "disagree": 0}, "on_each_pair's_order": {"agree": 0, "disagree": 0, "too_close_to_tell": 1}}, "all methods": {"on_each_member's_sign": {"agree": 2, "disagree": 0}, "on_each_pair's_order": {"agree": 0, "disagree": 0, "too_close_to_tell": 1}}, "HSE06-D3(BJ) against r²SCAN+rVV10": {"on_each_member's_sign": {"agree": 2, "disagree": 0}, "on_each_pair's_order": {"agree": 0, "disagree": 0, "too_close_to_tell": 1}, "mean_difference": 0.13, "mean_absolute_difference_as_percent_of_the_mean_size": 7.4, "mean_absolute_difference_in_changes_between_members_as_percent_of_their_mean_size": null}, "rev-vdW-DF2 against r²SCAN+rVV10": {"on_each_member's_sign": {"agree": 2, "disagree": 0}, "on_each_pair's_order": {"agree": 0, "disagree": 0, "too_close_to_tell": 1}, "mean_difference": -0.005, "mean_absolute_difference_as_percent_of_the_mean_size": 0.9, "mean_absolute_difference_in_changes_between_members_as_percent_of_their_mean_size": null}, "CCSD(T) on a cluster against r²SCAN+rVV10": {"on_each_member's_sign": {"agree": 2, "disagree": 0}, "on_each_pair's_order": {"agree": 0, "disagree": 0, "too_close_to_tell": 1}, "mean_difference": 0.18, "mean_absolute_difference_as_percent_of_the_mean_size": 10.2, "mean_absolute_difference_in_changes_between_members_as_percent_of_their_mean_size": null}, "RPBE against r²SCAN+rVV10": {"on_each_member's_sign": {"agree": 2, "disagree": 0}, "on_each_pair's_order": {"agree": 0, "disagree": 0, "too_close_to_tell": 1}, "mean_difference": 0.595, "mean_absolute_difference_as_percent_of_the_mean_size": 33.8, "mean_absolute_difference_in_changes_between_members_as_percent_of_their_mean_size": null}, "ωB97M-V on a cluster against r²SCAN+rVV10": {"on_each_member's_sign": {"agree": 2, "disagree": 0}, "on_each_pair's_order": {"agree": 0, "disagree": 0, "too_close_to_tell": 1}, "mean_difference": 0.105, "mean_absolute_difference_as_percent_of_the_mean_size": 6.0, "mean_absolute_difference_in_changes_between_members_as_percent_of_their_mean_size": null}}}, {"quantity": "the saddle's energy from the gas, in eV", "methods_and_checks": ["Plane-wave PAW DFT on slabs in VASP 6.6.1, with no zero-point terms. A learned potential proposed the structures, r²SCAN+rVV10 converged them, and any other method is a single point on those. Where 17 saddles from the same search were set against experiments, mostly for small molecules on silicon and metals, r²SCAN+rVV10's energy from the gas was off by 0.38 eV on average (70% of their mean size), and too low in 16. Against seven measured activation energies of eliminations from silanes, halodisilanes and germanes in the gas, r²SCAN+rVV10 with zero-point terms was off by 0.18 eV on average (8%), and missed our mark on the changes between like reactions (0.28 eV off, or about 100% of their mean size). On those molecules ωB97M-V (7%) and CCSD(T) (5%) met our marks. The highest step of one atom's removal didn't predict the measured activation energies of eight whole etches of Si and SiO₂, and missed our mark. Three of those, all by halogens or their atoms, had a stage for which no path to a stable product was found, and the other five were off by 0.8 eV on average (about 80%). These checks, and any counts of repeated searches, are from calculations in our DFT code, another code. The quickest 26 of 28 steps that were searched afresh in both codes had the same sort of outcome, though in one a search found only a part of the path. Their r²SCAN+rVV10 barriers and other energies differed by a mean 0.018 eV (under 2%), and by at most 0.05 eV but for two reaction energies (0.13 and 0.28 eV), whose searches probably found different products. The other 2 weren't compared. RPBE has no dispersion term, so can put a state that dispersion binds, as it does a large adsorbed molecule, far too high. The methods' agreement is therefore also counted without it. A value “on a cluster” is a hybrid's on the slab, corrected to the named method on a cluster that is cut from it, and so isn't independent of that hybrid's."], "members": [{"member": "amorphous SiO₂ with 4.1 OH per nm²; site 1; (*O)Si(OH)₃; bond to *O (a back bond)", "note": "Its own record lists a doubt. It counts from a form of the surface 0.12 eV below the prepared one.", "r²SCAN+rVV10": 0.78, "CCSD(T) on a cluster": 1.06, "HSE06-D3(BJ)": 0.97, "rev-vdW-DF2": 0.88, "RPBE": 1.96, "ωB97M-V on a cluster": 1.0}, {"member": "α-cristobalite SiO₂(101) with 4.9 single silanols per nm²; site 1; (*O)Si(OH)₃; bond to *O (a back bond)", "r²SCAN+rVV10": 0.85, "CCSD(T) on a cluster": 1.12, "HSE06-D3(BJ)": 1.09, "rev-vdW-DF2": 0.95, "RPBE": 2.03, "ωB97M-V on a cluster": 1.04}], "agreement": {"margin": 0.03, "all methods but CCSD(T) on a cluster and RPBE and ωB97M-V on a cluster": {"on_each_member's_sign": {"agree": 2, "disagree": 0}, "on_each_pair's_order": {"agree": 1, "disagree": 0}}, "all methods": {"on_each_member's_sign": {"agree": 2, "disagree": 0}, "on_each_pair's_order": {"agree": 1, "disagree": 0}}, "HSE06-D3(BJ) against r²SCAN+rVV10": {"on_each_member's_sign": {"agree": 2, "disagree": 0}, "on_each_pair's_order": {"agree": 1, "disagree": 0}, "mean_difference": 0.215, "mean_absolute_difference_as_percent_of_the_mean_size": 26.4, "mean_absolute_difference_in_changes_between_members_as_percent_of_their_mean_size": 71.4}, "rev-vdW-DF2 against r²SCAN+rVV10": {"on_each_member's_sign": {"agree": 2, "disagree": 0}, "on_each_pair's_order": {"agree": 1, "disagree": 0}, "mean_difference": 0.1, "mean_absolute_difference_as_percent_of_the_mean_size": 12.3, "mean_absolute_difference_in_changes_between_members_as_percent_of_their_mean_size": 0.0}, "CCSD(T) on a cluster against r²SCAN+rVV10": {"on_each_member's_sign": {"agree": 2, "disagree": 0}, "on_each_pair's_order": {"agree": 1, "disagree": 0}, "mean_difference": 0.275, "mean_absolute_difference_as_percent_of_the_mean_size": 33.7, "mean_absolute_difference_in_changes_between_members_as_percent_of_their_mean_size": 14.3}, "RPBE against r²SCAN+rVV10": {"on_each_member's_sign": {"agree": 2, "disagree": 0}, "on_each_pair's_order": {"agree": 1, "disagree": 0}, "mean_difference": 1.18, "mean_absolute_difference_as_percent_of_the_mean_size": 144.8, "mean_absolute_difference_in_changes_between_members_as_percent_of_their_mean_size": 0.0}, "ωB97M-V on a cluster against r²SCAN+rVV10": {"on_each_member's_sign": {"agree": 2, "disagree": 0}, "on_each_pair's_order": {"agree": 1, "disagree": 0}, "mean_difference": 0.205, "mean_absolute_difference_as_percent_of_the_mean_size": 25.2, "mean_absolute_difference_in_changes_between_members_as_percent_of_their_mean_size": 42.9}}}, {"quantity": "the adsorption energy, in eV", "methods_and_checks": ["Plane-wave PAW DFT on slabs in VASP 6.6.1, with no zero-point terms. A learned potential proposed the structures, r²SCAN+rVV10 converged them, and any other method is a single point on those. Where 17 saddles from the same search were set against experiments, mostly for small molecules on silicon and metals, r²SCAN+rVV10's energy from the gas was off by 0.38 eV on average (70% of their mean size), and too low in 16. Against seven measured activation energies of eliminations from silanes, halodisilanes and germanes in the gas, r²SCAN+rVV10 with zero-point terms was off by 0.18 eV on average (8%), and missed our mark on the changes between like reactions (0.28 eV off, or about 100% of their mean size). On those molecules ωB97M-V (7%) and CCSD(T) (5%) met our marks. The highest step of one atom's removal didn't predict the measured activation energies of eight whole etches of Si and SiO₂, and missed our mark. Three of those, all by halogens or their atoms, had a stage for which no path to a stable product was found, and the other five were off by 0.8 eV on average (about 80%). These checks, and any counts of repeated searches, are from calculations in our DFT code, another code. The quickest 26 of 28 steps that were searched afresh in both codes had the same sort of outcome, though in one a search found only a part of the path. Their r²SCAN+rVV10 barriers and other energies differed by a mean 0.018 eV (under 2%), and by at most 0.05 eV but for two reaction energies (0.13 and 0.28 eV), whose searches probably found different products. The other 2 weren't compared. RPBE has no dispersion term, so can put a state that dispersion binds, as it does a large adsorbed molecule, far too high. The methods' agreement is therefore also counted without it. A value “on a cluster” is a hybrid's on the slab, corrected to the named method on a cluster that is cut from it, and so isn't independent of that hybrid's."], "members": [{"member": "amorphous SiO₂ with 4.1 OH per nm²; site 1; (*O)Si(OH)₃; bond to *O (a back bond)", "note": "Its own record lists a doubt. It counts from a form of the surface 0.12 eV below the prepared one.", "r²SCAN+rVV10": -0.86, "CCSD(T) on a cluster": -0.85, "HSE06-D3(BJ)": -0.85, "rev-vdW-DF2": -0.86, "RPBE": -0.38, "ωB97M-V on a cluster": -0.84}, {"member": "α-cristobalite SiO₂(101) with 4.9 single silanols per nm²; site 1; (*O)Si(OH)₃; bond to *O (a back bond)", "r²SCAN+rVV10": -0.88, "CCSD(T) on a cluster": -0.85, "HSE06-D3(BJ)": -0.87, "rev-vdW-DF2": -0.84, "RPBE": -0.35, "ωB97M-V on a cluster": -0.85}], "agreement": {"margin": 0.03, "all methods but CCSD(T) on a cluster and RPBE and ωB97M-V on a cluster": {"on_each_member's_sign": {"agree": 2, "disagree": 0}, "on_each_pair's_order": {"agree": 0, "disagree": 0, "too_close_to_tell": 1}}, "all methods": {"on_each_member's_sign": {"agree": 2, "disagree": 0}, "on_each_pair's_order": {"agree": 0, "disagree": 0, "too_close_to_tell": 1}}, "HSE06-D3(BJ) against r²SCAN+rVV10": {"on_each_member's_sign": {"agree": 2, "disagree": 0}, "on_each_pair's_order": {"agree": 0, "disagree": 0, "too_close_to_tell": 1}, "mean_difference": 0.01, "mean_absolute_difference_as_percent_of_the_mean_size": 1.1, "mean_absolute_difference_in_changes_between_members_as_percent_of_their_mean_size": null}, "rev-vdW-DF2 against r²SCAN+rVV10": {"on_each_member's_sign": {"agree": 2, "disagree": 0}, "on_each_pair's_order": {"agree": 0, "disagree": 0, "too_close_to_tell": 1}, "mean_difference": 0.02, "mean_absolute_difference_as_percent_of_the_mean_size": 2.3, "mean_absolute_difference_in_changes_between_members_as_percent_of_their_mean_size": null}, "CCSD(T) on a cluster against r²SCAN+rVV10": {"on_each_member's_sign": {"agree": 2, "disagree": 0}, "on_each_pair's_order": {"agree": 0, "disagree": 0, "too_close_to_tell": 1}, "mean_difference": 0.02, "mean_absolute_difference_as_percent_of_the_mean_size": 2.3, "mean_absolute_difference_in_changes_between_members_as_percent_of_their_mean_size": null}, "RPBE against r²SCAN+rVV10": {"on_each_member's_sign": {"agree": 2, "disagree": 0}, "on_each_pair's_order": {"agree": 0, "disagree": 0, "too_close_to_tell": 1}, "mean_difference": 0.505, "mean_absolute_difference_as_percent_of_the_mean_size": 58.0, "mean_absolute_difference_in_changes_between_members_as_percent_of_their_mean_size": null}, "ωB97M-V on a cluster against r²SCAN+rVV10": {"on_each_member's_sign": {"agree": 2, "disagree": 0}, "on_each_pair's_order": {"agree": 0, "disagree": 0, "too_close_to_tell": 1}, "mean_difference": 0.025, "mean_absolute_difference_as_percent_of_the_mean_size": 2.9, "mean_absolute_difference_in_changes_between_members_as_percent_of_their_mean_size": null}}}, {"quantity": "the reaction energy, in eV", "methods_and_checks": ["Plane-wave PAW DFT on slabs in VASP 6.6.1, with no zero-point terms. A learned potential proposed the structures, r²SCAN+rVV10 converged them, and any other method is a single point on those. Where 17 saddles from the same search were set against experiments, mostly for small molecules on silicon and metals, r²SCAN+rVV10's energy from the gas was off by 0.38 eV on average (70% of their mean size), and too low in 16. Against seven measured activation energies of eliminations from silanes, halodisilanes and germanes in the gas, r²SCAN+rVV10 with zero-point terms was off by 0.18 eV on average (8%), and missed our mark on the changes between like reactions (0.28 eV off, or about 100% of their mean size). On those molecules ωB97M-V (7%) and CCSD(T) (5%) met our marks. The highest step of one atom's removal didn't predict the measured activation energies of eight whole etches of Si and SiO₂, and missed our mark. Three of those, all by halogens or their atoms, had a stage for which no path to a stable product was found, and the other five were off by 0.8 eV on average (about 80%). These checks, and any counts of repeated searches, are from calculations in our DFT code, another code. The quickest 26 of 28 steps that were searched afresh in both codes had the same sort of outcome, though in one a search found only a part of the path. Their r²SCAN+rVV10 barriers and other energies differed by a mean 0.018 eV (under 2%), and by at most 0.05 eV but for two reaction energies (0.13 and 0.28 eV), whose searches probably found different products. The other 2 weren't compared. RPBE has no dispersion term, so can put a state that dispersion binds, as it does a large adsorbed molecule, far too high. The methods' agreement is therefore also counted without it. A value “on a cluster” is a hybrid's on the slab, corrected to the named method on a cluster that is cut from it, and so isn't independent of that hybrid's."], "members": [{"member": "amorphous SiO₂ with 4.1 OH per nm²; site 1; (*O)Si(OH)₃; bond to *O (a back bond)", "note": "Its own record lists a doubt. It counts from a form of the surface 0.12 eV below the prepared one.", "r²SCAN+rVV10": 0.89, "CCSD(T) on a cluster": 0.94, "HSE06-D3(BJ)": 0.93, "rev-vdW-DF2": 0.77, "RPBE": -0.08, "ωB97M-V on a cluster": 0.92}, {"member": "α-cristobalite SiO₂(101) with 4.9 single silanols per nm²; site 1; (*O)Si(OH)₃; bond to *O (a back bond)", "note": "It's to the lowest product found. The path's own is +0.89 eV in r²SCAN+rVV10.", "r²SCAN+rVV10": 0.77, "HSE06-D3(BJ)": 0.8, "rev-vdW-DF2": 0.7, "RPBE": 0.03}], "agreement": {"margin": 0.03, "all methods but CCSD(T) on a cluster and RPBE and ωB97M-V on a cluster": {"on_each_member's_sign": {"agree": 2, "disagree": 0}, "on_each_pair's_order": {"agree": 1, "disagree": 0}}, "all methods": {"on_each_member's_sign": {"agree": 0, "disagree": 1, "too_close_to_tell": 1}, "on_each_pair's_order": {"agree": 0, "disagree": 1}}, "HSE06-D3(BJ) against r²SCAN+rVV10": {"on_each_member's_sign": {"agree": 2, "disagree": 0}, "on_each_pair's_order": {"agree": 1, "disagree": 0}, "mean_difference": 0.035, "mean_absolute_difference_as_percent_of_the_mean_size": 4.2, "mean_absolute_difference_in_changes_between_members_as_percent_of_their_mean_size": 8.3}, "rev-vdW-DF2 against r²SCAN+rVV10": {"on_each_member's_sign": {"agree": 2, "disagree": 0}, "on_each_pair's_order": {"agree": 1, "disagree": 0}, "mean_difference": -0.095, "mean_absolute_difference_as_percent_of_the_mean_size": 11.4, "mean_absolute_difference_in_changes_between_members_as_percent_of_their_mean_size": 41.7}, "RPBE against r²SCAN+rVV10": {"on_each_member's_sign": {"agree": 0, "disagree": 1, "too_close_to_tell": 1}, "on_each_pair's_order": {"agree": 0, "disagree": 1}, "mean_difference": -0.855, "mean_absolute_difference_as_percent_of_the_mean_size": 103.0, "mean_absolute_difference_in_changes_between_members_as_percent_of_their_mean_size": 191.7}}}]}